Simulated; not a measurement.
{"formula": "AgRuSbO6", "space_group": "C2/c", "property": "dielectric response", "method": {"name": "PBEsol+U (U = 5 eV on Ag and 3.5 eV on Ru) perturbation theory, at 0 K", "program": "dft", "known_error": "In our tests of PBEsol on magnetic insulators, nearly all with a U, the electronic permittivity was typically 17% above the measured one (17 crystals, whose mean errors ran from 5 to 40%), and the static one typically 15% off, mostly too high, and at worst by about 43% (19, many measured at room temperature), but no tested crystal had a moment on a 4d or 5d metal."}, "notes": ["HSE06, or a U, can also open a gap in a crystal that is really a metal, and an insulator's response then doesn't apply to it.", "The remaining notes are on the crystal's structure and ground state.", "Without a U, r²SCAN can turn an insulating oxide or halide with moments into a metal.", "The magnetic orders were compared without spin–orbit coupling, which is strong on Ru, and can change which is lowest.", "r²SCAN can give a metal moments that are too large, or that the real one lacks, and can choose the wrong order."], "caution": "Some of these results are doubtful; see the notes after them.", "values": {"static_permittivity": null, "electronic_permittivity": null, "ionic_permittivity": null, "refractive_index": null, "principal_refractive_indices": null, "birefringence": null, "reflectance_below_the_gap": null, "electronic_polarisability_Å3_per_formula_unit": null, "static_permittivity_tensor": null, "electronic_permittivity_tensor": null, "born_charges_e": null, "infrared_active_frequencies_cm-1": null, "permittivity_that_each_adds": null, "other_optical_frequencies_cm-1": null, "highest_polar_longitudinal_frequency_cm-1": null}, "structure": {"cell": {"a": 5.331, "b": 8.862, "c": 9.552, "beta": 96.31}, "sites": [["Ag", "4a", 0, 0, 0], ["Ru", "4e", 0, 0.33, 0.25], ["Sb", "4e", 0, 0.665, 0.25], ["O", "8f", 0.1058, 0.4912, 0.1383], ["O", "8f", 0.1629, 0.1802, 0.1366], ["O", "8f", 0.1711, 0.1855, 0.6368]], "relaxed_in": "r²SCAN", "starting_structure": "a calculated one from the Alexandria database"}, "ground_state": {"method": "r²SCAN", "program": "dft", "energy_above_hull_meV_per_atom": 50, "magnetic_order": "ferrimagnetic", "kind_of_order_is_decided_in_this_method": false}, "notes_on_the_results": {"notes": ["No permittivity is given. In r²SCAN the gap is under 0.3 eV, so the crystal was relaxed again in PBEsol+U, with a U of 5 eV on Ag and 3.5 eV on Ru. These results are for that crystal, and the structure that is given is the one from which it began. The new cell is 0.8% larger. In PBEsol+U the crystal has no gap, so it screens a steady field completely.", "The crystal has no gap in r²SCAN, and a separate run found one of 1.24 eV in HSE06. That gap is without spin–orbit coupling, which could narrow or close it.", "The remaining notes are on the crystal's structure and ground state.", "The crystal's relaxation began in space group P-31c with 18 atoms in the primitive cell, and didn't keep that symmetry.", "The magnetic order is undecided, since the lowest states are too close to rank with confidence."]}, "run_times": {"this_property": ["PBEsol+U single point, 12 runs (18 atoms, spin-polarised): from 11 s (32 k-points, light settings) to 34 s (42 k-points) on 4 vCPUs (Intel Xeon), summing to 4.2 min.", "PBEsol+U single point (18 atoms, 432 k-points, spin-polarised): 63 s on 16 vCPUs (Intel Xeon).", "PBEsol+U search for the lowest filling of the orbitals, 2 runs (18 atoms, 12 k-points, spin-polarised, light settings): 13 to 15 s each on 4 vCPUs (Intel Xeon).", "PBEsol+U relaxation, 2 runs (18 atoms, spin-polarised): 27 s (180 k-points, 2 steps) and 40 s (108 k-points, 7 steps) on 16 vCPUs (Intel Xeon).", "PBEsol+U single point with band energies, 5 runs (18 atoms, 432 k-points, spin-polarised): from 30 s (bands at 12 k-points) to 61 s (bands at 310 k-points) on 16 vCPUs (Intel Xeon), summing to 3.4 min.", "Together these used 1.8 vCPU-hours."]}}